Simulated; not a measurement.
{"formula": "La2CuTe4", "space_group": "P2_1/m", "property": "band gap", "method": {"name": "HSE06, without phonons or spin–orbit coupling, but for the values that name the coupling", "program": "dft", "known_error": "In our tests HSE06 closed several narrow gaps, of up to 0.3 eV, and an optical one of 0.75 eV. A zero can also be false where the real crystal has a lower symmetry."}, "notes": ["The calculation keeps the crystal's symmetry, so it could miss a gap that needs orbitals or charges to order, or atoms to pair."], "values": {"band_gap_eV": 0.0, "band_gap_with_spin_orbit_eV": 0.0}, "structure": {"cell": {"a": 7.642, "b": 6.448, "c": 8.95, "beta": 107.04}, "sites": [["La", "2e", 0.2337, 0.25, 0.4356], ["La", "2e", 0.2394, 0.25, 0.9323], ["Cu", "2e", 0.7649, 0.25, 0.3155], ["Te", "2e", 0.9188, 0.25, 0.6083], ["Te", "2e", 0.9223, 0.25, 0.1023], ["Te", "4f", 0.4911, 0.5052, 0.2471]], "relaxed_in": "r²SCAN+rVV10", "starting_structure": "a calculated one from the Alexandria database"}, "ground_state": {"method": "r²SCAN+rVV10", "program": "dft", "energy_above_hull_meV_per_atom": 34, "band_gap_eV": 0.0, "band_gap_with_spin_orbit_eV": 0.0, "magnetic_order": "none"}, "notes_on_the_results": {"notes": ["When HSE06 is made self-consistent with spin–orbit coupling, there is still no gap."]}, "run_times": {"this_property": ["HSE06 single point with band energies (14 atoms, 50 k-points, bands at 9 k-points): 63 s on 32 vCPUs (Intel Xeon).", "HSE06 single point (14 atoms, 50 k-points): 31 s on 32 vCPUs (Intel Xeon).", "r²SCAN+SOC single point with band energies (14 atoms, 72 k-points, with a search for the band edges over many further k-points): 58 s on 16 vCPUs (Intel Xeon).", "HSE06+SOC single point with band energies (14 atoms, 50 k-points, bands at 3 k-points): 13 min on 16 vCPUs (Intel Xeon).", "r²SCAN single point (14 atoms, 24 k-points): 12 s on 4 vCPUs (Intel Xeon).", "r²SCAN single point (14 atoms, 200 k-points): 10 s on 16 vCPUs (AMD EPYC).", "r²SCAN single point with band energies (14 atoms, 120 k-points, bands at 175 k-points): 39 s on 16 vCPUs (Intel Xeon).", "Together these used 4.7 vCPU-hours."]}}